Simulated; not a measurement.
{"formula": "Nb2ZnIn", "space_group": "P4/mmm", "property": "electric field gradients and quadrupole couplings", "method": {"name": "r²SCAN", "program": "dft", "known_error": "In our tests on 74 crystals, 83 quadrupole couplings of various elements lay typically 10% from the measured ones, and within 25% four times in five, though small ones can be far off."}, "notes": ["The gradients are for atoms at rest. Vzz is the tensor's principal value of largest size. A coupling is the size of eQVzz/h, for the isotope's tabulated quadrupole moment Q (Stone, IAEA, INDC(NDS)-0833, 2021).", "Spin–orbit coupling is left out, which can move the gradients at and beside In. In our tests it moved some heavy elements' by next to nothing, and Bi's in Bi₂Se₃ by over half."], "caution": "Some of these results are doubtful; see the notes after them.", "values": {"sites": {"Nb": {"Vzz_1e21_V_per_m2": 5.32, "asymmetry": 0.22, "isotope": "93Nb", "quadrupole_coupling_size_MHz": 41.2, "highest_NQR_line_MHz": 6.83}, "Zn": {"Vzz_1e21_V_per_m2": -6.41, "asymmetry": 0.0, "isotope": "67Zn", "quadrupole_coupling_size_MHz": 18.9, "highest_NQR_line_MHz": 5.67}, "In": {"Vzz_1e21_V_per_m2": -14.8, "asymmetry": 0.0, "Vzz_axis": "along c", "isotope": "115In", "quadrupole_coupling_size_MHz": 276, "highest_NQR_line_MHz": 45.9}}}, "structure": {"cell": {"a": 3.998, "c": 4.425}, "sites": [["Nb", "2e", 0, 0.5, 0.5], ["Zn", "1a", 0, 0, 0], ["In", "1c", 0.5, 0.5, 0]], "relaxed_in": "r²SCAN", "starting_structure": "a calculated one from the Alexandria database"}, "ground_state": {"method": "r²SCAN", "program": "dft", "energy_above_hull_meV_per_atom": 51, "magnetic_order": "none"}, "notes_on_the_results": {"notes": ["By Löwdin's projections, In's p orbital along the axis of Vzz holds 0.97 electrons, and the two across it 0.88 each on average. These counts move charge from anions to cations, so they compare only between sites with like neighbours, and to about 0.03 electron. In our tests an imbalance of under 0.2 electron followed the gradient poorly.", "At Nb and Zn, a coarser mesh of k-points may change the gradient by up to a quarter, or by 0.04 × 10²¹ V/m² where it is small."]}, "run_times": {"this_property": ["r²SCAN single point with electric field gradients (4 atoms, 14,112 k-points): 15 s on 16 vCPUs (Intel Xeon).", "r²SCAN single point with electric field gradients (4 atoms, 5,400 k-points): 27 s on 4 vCPUs (Intel Xeon).", "r²SCAN single point (4 atoms, 2,880 k-points): 10 s on 4 vCPUs (AMD EPYC).", "Together these used 6.5 vCPU-minutes."]}}